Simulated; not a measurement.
{"series": "On bare wurtzite ZnO(10-10), one Zn atom takes one CF₃COO after another", "what_changes": "their number", "about": "These values are gathered from the members' own records, and the series may have further members that aren't given here. A pair of members is compared in the methods that have both. The methods disagree on it if two put it in opposite orders, each by more than any stated margin, and it's otherwise too close to tell if one is within that margin. Signs are counted likewise. A percentage is null where the mean size is within the margin. Agreement between methods doesn't show that they're right.", "quantities": [{"quantity": "the energy to take up the last ligand from its acid, in eV", "methods_and_checks": ["A model of a step in thermal atomic layer etching. Materials and reagents are varied systematically, so this pair needn't be a known or workable etch. Each value is the energy of its equation's right side less the left, so a large positive one is a very unfavourable step. What isn't in square brackets is a gas. Each gas is the one written molecule, though some would condense or form dimers, as those of Al and Ga do strongly. Plane-wave PAW DFT, with no zero-point terms. Learned potentials proposed the structures, r²SCAN+rVV10 converged them, and any other method is a single point on those. RPBE has no dispersion term, so can put a state that dispersion binds, as it does a large adsorbed molecule, far too high. This sort missed our check against whether acetylacetone etches oxide powders continuously, a little or not at all, which tests only an order. Over 9 cases, the energy of an atom's whole removal from one flat face in r²SCAN+rVV10 put 7 of 20 like pairs (35%) in the measured order, where the mark was 75% and chance gives 50%. So these energies alone don't tell which oxides an acid etches. No other acid was tested. Split afterwards, 4 of 6 pairs of one valence were right, but only 3 of the other 14. The likely reason is that these energies lack the entropy of the gas that is used up, and so favour a metal that takes more ligands. With two or more ligands on the atom, one search alone can miss a far lower form. "], "members": [{"member": "1", "note": "[surface] + CF₃COOH → [Zn with 1 CF₃COO, 1 H].", "r²SCAN+rVV10": -2.52, "HSE06-D3(BJ)": -2.48, "rev-vdW-DF2": -2.2, "RPBE": -1.63, "ωB97M-V": -2.56}, {"member": "2", "note": "[Zn with 1 CF₃COO, 1 H] + CF₃COOH → [Zn with 2 CF₃COO, 2 H]. By a learned potential, the surface with 2 CF₃COO on its Zn atom and 2 H on its O atoms is metastable by about 0.7 eV.", "r²SCAN+rVV10": -2.06, "HSE06-D3(BJ)": -1.89, "rev-vdW-DF2": -1.7, "RPBE": -0.75, "ωB97M-V": -2.09}], "agreement": {"margin": 0.03, "all methods but RPBE": {"on_each_member's_sign": {"agree": 2, "disagree": 0}, "on_each_pair's_order": {"agree": 1, "disagree": 0}}, "all methods": {"on_each_member's_sign": {"agree": 2, "disagree": 0}, "on_each_pair's_order": {"agree": 1, "disagree": 0}}, "HSE06-D3(BJ) against r²SCAN+rVV10": {"on_each_member's_sign": {"agree": 2, "disagree": 0}, "on_each_pair's_order": {"agree": 1, "disagree": 0}, "mean_difference": 0.105, "mean_absolute_difference_as_percent_of_the_mean_size": 4.6, "mean_absolute_difference_in_changes_between_members_as_percent_of_their_mean_size": 28.3}, "rev-vdW-DF2 against r²SCAN+rVV10": {"on_each_member's_sign": {"agree": 2, "disagree": 0}, "on_each_pair's_order": {"agree": 1, "disagree": 0}, "mean_difference": 0.34, "mean_absolute_difference_as_percent_of_the_mean_size": 14.8, "mean_absolute_difference_in_changes_between_members_as_percent_of_their_mean_size": 8.7}, "ωB97M-V against r²SCAN+rVV10": {"on_each_member's_sign": {"agree": 2, "disagree": 0}, "on_each_pair's_order": {"agree": 1, "disagree": 0}, "mean_difference": -0.035, "mean_absolute_difference_as_percent_of_the_mean_size": 1.5, "mean_absolute_difference_in_changes_between_members_as_percent_of_their_mean_size": 2.2}, "RPBE against r²SCAN+rVV10": {"on_each_member's_sign": {"agree": 2, "disagree": 0}, "on_each_pair's_order": {"agree": 1, "disagree": 0}, "mean_difference": 1.1, "mean_absolute_difference_as_percent_of_the_mean_size": 48.0, "mean_absolute_difference_in_changes_between_members_as_percent_of_their_mean_size": 91.3}}}]}